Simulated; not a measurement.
{"formula": "Ba2InGaS5", "space_group": "Cmc2_1", "property": "band gap", "method": {"name": "HSE06, without phonons or spin–orbit coupling, but for the values that name the coupling", "program": "dft", "known_error": "In our tests on 150 semiconductors to which it gave 1 to 4 eV, HSE06 missed the measured gap by 0.3 eV on average, and was up to about 1 eV too narrow in ionic ones."}, "structure": {"cell": {"a": 3.963, "b": 18.193, "c": 12.611}, "sites": [["Ba", "4a", 0, 0.1166, 0], ["Ba", "4a", 0, 0.1289, 0.3721], ["In", "4a", 0, 0.215, 0.659], ["Ga", "4a", 0, 0.4383, 0.2477], ["S", "4a", 0, 0.052, 0.6467], ["S", "4a", 0, 0.2899, 0.0249], ["S", "4a", 0, 0.3157, 0.3016], ["S", "4a", 0, 0.3512, 0.6839], ["S", "4a", 0, 0.4989, 0.4009]], "relaxed_in": "r²SCAN+rVV10", "starting_structure": "a calculated one from the Alexandria database"}, "values": {"band_gap_eV": 2.68, "gap_type": "direct", "valence_top_at": "Γ", "conduction_bottom_at": "Γ", "least_direct_gap_eV": 2.68, "band_gap_with_spin_orbit_eV": 2.66}, "ground_state": {"method": "r²SCAN+rVV10", "program": "dft", "energy_above_hull_meV_per_atom": 29, "band_gap_eV": 2.01, "magnetic_order": "none"}, "notes_on_the_results": {"notes": ["The gap with spin–orbit coupling is HSE06's, less the 0.02 eV that the coupling takes from the gap in r²SCAN on this structure."]}, "run_times": {"this_property": ["HSE06 single point with band energies (18 atoms, 20 k-points, bands at 4 k-points): 39 s on 16 vCPUs (AMD EPYC).", "r²SCAN single point, 2 runs (18 atoms): 15 s (20 k-points) and 39 s (80 k-points) on 4 vCPUs (AMD EPYC).", "r²SCAN single point with band energies (18 atoms, 20 k-points, bands at 48 k-points): 24 s on 16 vCPUs (AMD EPYC).", "r²SCAN single point with band energies (18 atoms, 20 k-points, bands at 8 k-points): 23 s on 4 vCPUs (AMD EPYC).", "r²SCAN+SOC single point with band energies (18 atoms, 20 k-points, with a search for the band edges over many further k-points): 94 s on 16 vCPUs (AMD EPYC).", "Together these used 47 vCPU-minutes.", "Of these, the runs added for a study of the band edges with spin–orbit coupling (methods run: r²SCAN, r²SCAN+SOC) used 37 vCPU-minutes.", "A calculation may also rest on runs that weren't added for it."]}}